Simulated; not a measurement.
{"formula": "BaSnGe", "space_group": "P6_3/mmc", "property": "Mössbauer parameters", "of": {"nucleus": "119Sn"}, "method": {"name": "r²SCAN", "program": "dft", "known_error": "In our tests its isomer shifts missed 27 measured ones by 0.12 mm/s on average, and its splittings were typically a quarter off, and too large for tin(II)."}, "notes": ["The parameters are for atoms at rest. Velocities are for the γ ray of 23.87 keV. The splitting has the sign of eQVzz, for the excited level's tabulated quadrupole moment Q of −132 mb (Stone, IAEA, INDC(NDS)-0833, 2021).", "The isomer shift is against CaSnO₃ or SnO₂, from the density at the nucleus by a straight line that is fitted to the measured shifts of 27 sites. How well it ranks similar crystals hasn't been tested.", "Spin–orbit coupling is left out, which can move the gradients at and beside Sn. In our tests it moved some heavy elements' by next to nothing, and Bi's in Bi₂Se₃ by over half."], "values": {"sites": {"Sn": {"isomer_shift_mm_per_s": 2.11, "quadrupole_splitting_mm_per_s": 0.95, "Vzz_1e21_V_per_m2": -11.5, "asymmetry": 0, "Vzz_axis": "along c"}}}, "structure": {"cell": {"a": 4.454, "c": 22.261}, "sites": [["Ba", "2a", 0, 0, 0], ["Ba", "2b", 0, 0, 0.25], ["Sn", "4f", "1/3", "2/3", 0.1424], ["Ge", "4f", "1/3", "2/3", 0.5952]], "relaxed_in": "r²SCAN", "starting_structure": "a calculated one from the Alexandria database"}, "ground_state": {"method": "r²SCAN", "program": "dft", "energy_above_hull_meV_per_atom": 33, "magnetic_order": "none"}, "notes_on_the_results": {"notes": ["By Löwdin's projections, Sn's valence shell holds 1.37 s and 2.64 p electrons, of which the p orbital along the axis of Vzz holds 1.00 electrons, and the two across it 0.82 each on average. These counts move charge from anions to cations, so they compare only between sites with like neighbours, and to about 0.03 electron. In our tests an imbalance of under 0.2 electron followed the gradient poorly. In a few test crystals an s electron was worth about +3.6 mm/s of shift, and a p electron −0.4.", "The remaining notes are on the crystal's structure and ground state.", "Another structure of this formula, one from Alexandria in space group P3m1, lies 21 meV per atom below the crystal."]}, "run_times": {"this_property": ["r²SCAN single point with electric field gradients (12 atoms, 588 k-points): 11 s on 16 vCPUs (AMD EPYC).", "r²SCAN single point with electric field gradients (12 atoms, 363 k-points): 24 s on 4 vCPUs (AMD EPYC).", "r²SCAN single point (12 atoms, 363 k-points): 37 s on 4 vCPUs (AMD EPYC).", "Together these used 7.0 vCPU-minutes."]}}